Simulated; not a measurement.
{"formula": "K3Sr2TaO6", "space_group": "C2/m", "property": "band gap", "method": {"name": "HSE06, without phonons or spin–orbit coupling, but for the values that name the coupling", "program": "dft"}, "notes": ["HSE06's band edges were sought on its k-mesh, at points where the ground state's bands lie at or near their edges, and where its own levels pointed to a narrower gap. So a place that symmetry doesn't fix is usually taken from those bands, and is only rough.", "The change that spin–orbit coupling makes to the gap is from HSE06 made self-consistent with it.", "Coordinates of k are in the reciprocal axes of the conventional cell."], "values": {"band_gap_eV": 5.18, "gap_type": "indirect, but nearly direct", "valence_top_at": "near k = (0.08, 0, 0.25)", "conduction_bottom_at": "Γ", "least_direct_gap_eV": 5.19, "least_direct_gap_at": "Γ", "band_gap_with_spin_orbit_eV": 5.18, "least_direct_gap_with_spin_orbit_eV": 5.19}, "structure": {"cell": {"a": 6.094, "b": 10.555, "c": 6.437, "beta": 108.54}, "sites": [["K", "2a", 0, 0, 0], ["K", "4g", 0, 0.3364, 0], ["Sr", "4h", 0, 0.1668, 0.5], ["Ta", "2d", 0, 0.5, 0.5], ["O", "4i", 0.2868, 0, 0.6863], ["O", "8j", 0.2004, 0.3623, 0.6882]], "relaxed_in": "r²SCAN", "starting_structure": "a calculated one from the Alexandria database"}, "ground_state": {"method": "r²SCAN", "program": "dft", "energy_above_hull_meV_per_atom": 0, "band_gap_eV": 4.2, "band_gap_with_spin_orbit_eV": 4.2, "magnetic_order": "none"}, "notes_on_the_results": {"notes": ["At their nearest, the two edges' k-points lie 0.30 Å⁻¹ apart."], "on_the_method": {"known_error": "In our tests on 35 oxides of early transition metals to which it gave over 4 eV, HSE06's gap was always wider than the measured one, mostly an edge of absorption, by 1.0 eV on average."}}, "run_times": {"this_property": ["HSE06 single point with band energies, 2 runs (12 atoms, 3×3×3 k-mesh): 10 s (bands at 1 k-point) and 21 s (bands at 8 k-points) on 16 vCPUs (Intel Xeon).", "HSE06+SOC single point with band energies (12 atoms, 3×3×3 k-mesh, bands at 1 k-point): 1.8 min on 16 vCPUs (Intel Xeon).", "Together these used 36 vCPU-minutes."]}}